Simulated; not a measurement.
{"formula": "Ni2RhIr", "space_group": "Pmm2", "property": "orbital make-up of the electronic states", "method": {"name": "r²SCAN, with Löwdin's projections of the states", "program": "our DFT code", "known_error": "In our tests on 61 crystals, our DFT code and VASP agreed within 0.05 eV on a centre and 1 point on a share nine times in ten, but another choice of orbitals often changes a share by 10 to 60% of itself, and typically moves a centre by 0.1 eV, or by 0.3 for an early metal's d and 0.7 for a metal's p."}, "notes": ["Our DFT code projects the states on free atoms' orbitals, made orthogonal by Löwdin's method, and our own script averages over energy, so counts and shares are approximate.", "A shell's centre is the mean energy of the middle 80% of its filled states, over all its element's atoms, and its marks are the means around their 10% and 90% points. Its count includes its share of the bonds, so a formally empty shell has one too.", "Energies are from the Fermi level, and states are counted down to −12 eV. A shell may have gaps between its marks, so its centre is a mean and needn't be a level. Weight in a distant band can pull a mark far out, and the centre too.", "Densities of states are of both spins, and are converged to about 5%, except beside narrow peaks and in dips. Those at the Fermi level are averaged over about 0.1 eV, so beside a steep edge they take in its tail.", "The rest of the states lies in shells that aren't named, such as most elements' outer s, or in no orbital, as between the atoms. Most metals' empty p shells aren't projected on, so their neighbours' counts and shares take in part of that weight.", "These states are calculated without spin–orbit coupling, which would split Ir 5d.", "The remaining notes are on the crystal's structure and ground state.", "r²SCAN can give a metal moments that are too large, or that the real one lacks, and can choose the wrong order."], "values": {"filled_shells": {"Ni 3d": {"electrons_per_atom": 8.8, "centre_eV": -2.1, "lower_mark_eV": -4.2, "upper_mark_eV": -0.6}, "Rh 4d": {"electrons_per_atom": 8.2, "centre_eV": -3.39, "lower_mark_eV": -5.9, "upper_mark_eV": -0.8}, "Ir 5d": {"electrons_per_atom": 7.9, "centre_eV": -3.82, "lower_mark_eV": -6.2, "upper_mark_eV": -0.8}}, "states_at_the_fermi_level_per_eV_per_atom": 1.15, "mean_states_per_eV_per_atom_in_ranges_from_the_fermi_level": {"−1.5 to 0 eV": 1.55, "−0.3 to 0 eV": 1.22, "0 to 0.3 eV": 1.21, "0 to 1.5 eV": 0.84}, "shares_at_the_fermi_level_percent": {"Ni 3d": 49, "Rh 4d": 24, "Ir 5d": 23, "the rest": 5}, "states_at_the_fermi_level_per_eV_per_atom_of_its_element": {"Ni 3d": 1.12, "Rh 4d": 1.09, "Ir 5d": 1.04}}, "structure": {"cell": {"a": 2.645, "b": 3.669, "c": 5.118}, "sites": [["Ni", "1a", 0, 0, 0], ["Ni", "1d", 0.5, 0.5, 0.2398], ["Rh", "1a", 0, 0, 0.4914], ["Ir", "1d", 0.5, 0.5, 0.7534]], "relaxed_in": "r²SCAN", "starting_structure": "a calculated one from the Alexandria database"}, "ground_state": {"method": "r²SCAN", "program": "our DFT code", "energy_above_hull_meV_per_atom": 52, "magnetic_order": "antiferromagnetic"}, "notes_on_the_results": {"notes": ["Within 1.5 eV of the Fermi level the density of states, per eV and atom and averaged over about 0.1 eV, is highest (2.18) at the lower end of that range. Within 1.5 eV of the Fermi level it is lowest (0.29) at the upper end of that range."]}, "run_times": {"this_property": ["Our DFT code, r²SCAN single point with density of states (8 atoms, 520 k-points, 3,150-point k-mesh for the density of states, spin-polarised): 97 s on 16 vCPUs (AMD EPYC)."]}}